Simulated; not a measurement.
{"formula": "Ni2PtUO8", "space_group": "Cmmm", "property": "magnetic ordering temperature, exchange couplings and magnons", "method": {"name": "r²SCAN linear response, with a classical Monte Carlo", "program": "The DFT code and UppASD 6.0.2"}, "notes": ["The spins are turned slightly, with all the electrons free to relax, and the energy is mapped on E = −Σ J e·e over pairs of unit vectors, so a positive J favours parallel spins.", "The response leaves out the U with which the crystal was relaxed.", "The Curie–Weiss temperature is much rougher than an ordering temperature, and can have the wrong sign where couplings compete.", "A coupling's neighbours are the number of such pairs that an atom of its first site has, on average.", "An element's sites are numbered as they come in the structure.", "The values leave out spin–orbit coupling.", "The remaining notes are on the crystal's structure and ground state.", "r²SCAN+U can choose the wrong magnetic order, or give one to a crystal that really has none."], "caution": "Some of these results are doubtful; see the notes after them.", "values": {"curie_temperature_K": 294, "mean_field_temperature_K": 444, "curie_weiss_temperature_K": 444, "model_keeps_the_order": true, "magnon_bandwidth_meV": 204, "spin_wave_stiffness_meV_Å2": 369, "exchange_stiffness_pJ_per_m": 4.4, "mean_spins_with_what_they_induce_μB": {"Ni": 2.0}, "chief_couplings": [{"pair": "Ni–Ni", "distance_Å": 3.01, "neighbours": 1, "J_meV": 51.4}, {"pair": "Ni–Ni", "distance_Å": 3.3, "neighbours": 1, "J_meV": 17.1}, {"pair": "Ni–Ni", "distance_Å": 4.63, "neighbours": 4, "J_meV": 1.0}, {"pair": "Ni–Ni", "distance_Å": 5.53, "neighbours": 4, "J_meV": -0.6}, {"pair": "Ni–Ni", "distance_Å": 5.69, "neighbours": 4, "J_meV": 2.9}, {"pair": "Ni–Ni", "distance_Å": 6.42, "neighbours": 2, "J_meV": 11.8}]}, "structure": {"cell": {"a": 6.423, "b": 6.676, "c": 6.315}, "sites": [["Ni", "4k", 0, 0, 0.2385], ["Pt", "2b", 0.5, 0, 0], ["U", "2c", 0.5, 0, 0.5], ["O", "4g", 0.2011, 0, 0], ["O", "4h", 0.1914, 0, 0.5], ["O", "8n", 0, 0.302, 0.2376]], "relaxed_in": "r²SCAN+U (U = 2.4 eV on Ni and 1 eV on uranium)", "starting_structure": "a calculated one from the Alexandria database"}, "ground_state": {"method": "r²SCAN+U", "program": "dft", "energy_above_hull_meV_per_atom": 52, "magnetic_order": "ferromagnetic"}, "notes_on_the_results": {"notes": ["An oxide or a halide without a gap is often a false metal, whose couplings can be far from the real crystal's.", "In this calculation it is a metal. The moments on Pt (0.18 μB), U (0.13 μB) and O1 (0.31 μB) count as induced, and not as spins. Induced moments are by Hirshfeld's partitioning.", "All of one atom's couplings add up to: Ni +115 meV. The model fades them out between 12 and 24 Å, and each sum is of the faded ones, though the chief couplings are given whole.", "In the model this order is stable against every small turn, so no spiral, canting or other order lies lower.", "The magnons are from linear spin-wave theory without anisotropy. Their stiffness is the geometric mean of three principal values that run from 190 to 660 meV Å². The higher magnons would be broadened by the electrons' spin flips.", "The response is on a k-mesh of 864 points, with a smearing of 0.1 eV.", "A metal's distant couplings converge slowly. In our test on 142 metals of up to 16 atoms, by the force theorem, a k-mesh 1.5 times as fine, with the couplings faded out by 36 Å, changed the mean-field temperature by a median 1%. It changed those stiffnesses and magnon speeds that we would give as values by a median 3%, and one in ten by over 14%, and it reversed the order's stability against small turns in 9 of the metals.", "The remaining notes are on the crystal's structure and ground state.", "The crystal comes out as a metal with its U, which suits insulators: a U favours moments, and an order of charges or orbitals that would open a gap can be missed."]}, "run_times": {"this_property": ["r²SCAN single point (12 atoms, 108 k-points, spin-polarised, light settings): 49 s on 4 vCPUs (Intel Xeon).", "r²SCAN single point with exchange couplings (12 atoms, 864 k-points, spin-polarised): 8.0 min on 8 vCPUs (Intel Xeon).", "UppASD, classical Heisenberg Monte Carlo temperature scan with the model's ground state and spin waves (2 spins and 854 couplings per cell, supercells of some thousands of spins): 3.7 min on 2 vCPUs (AMD EPYC).", "Together these used 74 vCPU-minutes."]}}